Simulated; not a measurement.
{"formula": "C9H12O4", "space_group": "P-1", "property": "orbital make-up of the electronic states", "method": {"name": "r²SCAN+rVV10, with Löwdin's projections of the states", "program": "our DFT code", "known_error": "In our tests on 61 crystals, our DFT code and VASP agreed within 0.05 eV on a centre and 1 point on a share nine times in ten, but another choice of orbitals often changes a share by 10 to 60% of itself, and typically moves a centre by 0.1 eV, or by 0.3 for an early metal's d and 0.7 for a metal's p."}, "notes": ["Our DFT code projects the states on free atoms' orbitals, made orthogonal by Löwdin's method, and our own script averages over energy, so counts and shares are approximate.", "A shell's centre is the mean energy of the middle 80% of its filled states, over all its element's atoms, and its marks are the means around their 10% and 90% points. Its count includes its share of the bonds, so a formally empty shell has one too.", "Energies are from the valence-band top, and states are counted down to −12 eV. A shell may have gaps between its marks, so its centre is a mean and needn't be a level. Weight in a distant band can pull a mark far out, and the centre too.", "The shares of the highest filled and the lowest empty state are means over any states that are degenerate with them. Those within 0.3 eV can differ, since a flatter band nearby can outweigh that state.", "The rest of the states lies in shells that aren't named, such as most elements' outer s, or in no orbital, as between the atoms.", "The remaining notes are on the crystal's structure and ground state.", "In a crystal of molecules, the gap in r²SCAN+rVV10 was typically 35 to 45% narrower than by G₀W₀ in our tests."], "caution": "Some of these results are doubtful; see the notes after them.", "structure": {"cell": {"a": 6.421, "b": 6.846, "c": 10.689, "alpha": 75.34, "beta": 85.48, "gamma": 71.15}, "sites": [["C", "2i", 0.0326, 0.4143, 0.2242], ["C", "2i", 0.0526, 0.4164, 0.7018], ["C", "2i", 0.0661, 0.7631, 0.7373], ["C", "2i", 0.1783, 0.4263, 0.1291], ["C", "2i", 0.3057, 0.3265, 0.7066], ["C", "2i", 0.3166, 0.671, 0.7492], ["C", "2i", 0.3883, 0.1845, 0.6122], ["C", "2i", 0.3899, 0.1858, 0.8398], ["C", "2i", 0.4076, 0.5088, 0.6678], ["H", "2i", -0.0193, 0.2882, 0.7364], ["H", "2i", 0.0004, 0.878, 0.7965], ["H", "2i", 0.0072, 0.4873, 0.5999], ["H", "2i", 0.0245, 0.8479, 0.6361], ["H", "2i", 0.2422, 0.5596, 0.1011], ["H", "2i", 0.2374, 0.3017, 0.0773], ["H", "2i", 0.3462, 0.9605, 0.9753], ["H", "2i", 0.3631, 0.5967, 0.8505], ["H", "2i", 0.3933, 0.7961, 0.7182], ["H", "2i", 0.365, 0.5875, 0.5662], ["H", "2i", 0.3541, 0.0201, 0.4349], ["H", "2i", 0.4135, 0.5565, 0.3242], ["O", "2i", 0.2704, 0.1765, 0.53], ["O", "2i", 0.2776, 0.0556, 0.8901], ["O", "2i", 0.4017, 0.9239, 0.3731], ["O", "2i", 0.4495, 0.808, 0.1082]], "relaxed_in": "r²SCAN+rVV10", "starting_structure": "a measured one from the Crystallography Open Database"}, "values": {"filled_shells": {"C 2p": {"electrons_per_atom": 2.7, "centre_eV": -4.79, "lower_mark_eV": -9.1, "upper_mark_eV": -1.5}, "H 1s": {"electrons_per_atom": 0.7, "centre_eV": -5.29, "lower_mark_eV": -10.5, "upper_mark_eV": -2.2}, "O 2p": {"electrons_per_atom": 4.6, "centre_eV": -4.74, "lower_mark_eV": -9.1, "upper_mark_eV": -1.8}}, "shares_within_0.3_eV_of_the_valence_band_top_percent": {"C 2p": 91, "H 1s": 7, "O 2p": 1, "the rest": 1}, "shares_within_0.3_eV_of_the_conduction_band_bottom_percent": {"C 2p": 54, "O 2p": 35, "H 1s": 2, "the rest": 9}, "shares_of_the_highest_filled_state_percent": {"C 2p": 92, "H 1s": 7, "O 2p": 1, "the rest": 1}, "shares_of_the_lowest_empty_state_percent": {"C 2p": 53, "O 2p": 35, "H 1s": 2, "the rest": 11}}, "ground_state": {"method": "r²SCAN+rVV10", "program": "our DFT code", "energy_above_hull_meV_per_atom": 150, "magnetic_order": "none"}, "notes_on_the_results": {"notes": ["What a shell has below the lowest energy that is counted, as in the 2s bands of N, O and F, is left out, so its count can be short. That limit may run through a band here, so the marks and centres of H 1s may depend on it.", "The remaining notes are on the crystal's structure and ground state.", "Its volume ends 9% smaller than in the measured structure from which it began. The calculation leaves out thermal and zero-point expansion."]}, "run_times": {"this_property": ["Our DFT code, r²SCAN+rVV10 single point with density of states (50 atoms, 48 k-points, 486-point k-mesh for the density of states): 85 s on 16 vCPUs (AMD EPYC)."]}}